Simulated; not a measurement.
{"material": "YAu on Ge(111)", "family": "metallic compounds on silicon and germanium", "design": {"semiconductor": "Ge", "face": "(111)", "contact": "YAu"}, "name": "YAu on Ge(111)", "semiconductor": "Ge", "semiconductor_face": "(111)", "contact": "YAu", "contact_structure": "relaxed from COD 1510318", "contact_space_group": "Pm-3m", "spin": "none, so any magnetic order is left out", "terminating_element": null, "segregated_element": null, "method": "Periodic cells of alternating semiconductor and contact, each with two interfaces and its own orientation of the contact, which takes the strain. The learned potential PET-MAD chose each cell's endings and arrangement. Our DFT code then relaxed all but the semiconductor's middle in r²SCAN (PAW, 480 eV). A barrier joins r²SCAN's Fermi level to the bulk's HSE06 band edges through the electrostatic potential in that middle, with spin–orbit coupling in the valence edge. It and the interface energy are means of the cell's two interfaces. The interface energy is against the bulk semiconductor and the strained contact, whose strain energy is the learned potential's, at the chemical potentials given, which are in the middle of any range that is left free, and against the pure element for any added atoms. That with no reservoir has each cell at the potentials that favour it least, of those that the two crystals allow. A relaxation has settled once its forces are under 0.12 eV/Å and the next step promises under 0.03 eV, or once they are under 0.35 eV/Å and two steps have gained under 0.03 eV.", "check_against_measurements": {"summary": "This method failed its comparison with measurements on such contacts. Against published barriers of 12 compound contacts on Si and Ge, half of them sputtered nitrides and most with one reading, it was 0.30 eV off (root mean square). The difference between two contacts was 0.36 eV off, which is worse than the 0.26 eV of predicting none, and had the right sign in only 7 of 18 pairs that differ by 0.2 eV or more. Three of the nitrides, including the worst miss, had an amorphous layer at the interface, which the calculation lacks, but it fails without them too. SiGe and interface energies are unchecked. So these values are this method's, and aren't known to be a real contact's.", "properties": {}}, "known_limit": "In the comparison with measurements, six of the seven contacts on Ge whose electron barriers were calculated under 0.35 eV measure 0.49 to 0.60 eV. So a low calculated electron barrier on Ge, or a high one for holes, is probably not a real contact's.", "notes": ["every interface is clean and at 0 K; the search lets the outer 3 to 4 Å of each crystal mix, which for a reactive metal can take up most or all of the contact, as that may be only 11 Å thick", "the search is short and can miss the lowest arrangement, and the barriers have no image lowering or band bending", "the k-mesh is shifted to leave out the zone's centre, so states at a band's very edge aren't sampled; a negative barrier means that the Fermi level lies in the band, and its size is rough", "VASP supplied the band edges' small steps from the k-mesh to the true extrema, and the spin–orbit shift"], "caution": "Some of these results are doubtful; see the notes after them.", "electron_barrier_eV": 0.31, "hole_barrier_eV": 0.35, "hse06_band_gap_eV": 0.65, "interface_energy_J_per_m2": -0.06, "interface_energy_with_no_reservoir_J_per_m2": 0.35, "values_are": "means over the cells", "cells_without_a_result": 0, "barrier_standard_error_eV": 0.13, "barrier_standard_error_is": "from the difference between a cell's two interfaces", "chemical_potentials_against_the_elements_eV": {"Ge": 0.0, "Y": -0.94, "Au": -0.94}, "cells": [{"contact_face": "(110)", "contact_strains_percent": [-1.0, -3.0], "area_angstrom2": 69.7, "formula": "Au22Ge82Y24", "electron_barrier_eV": 0.47, "hole_barrier_eV": 0.19, "interface_energy_J_per_m2": -0.1, "k_mesh": [4, 4, 1], "largest_force_eV_per_angstrom": 0.052, "relaxation_settled": true, "thickest_mixed_layer_angstrom": 0.6, "contact_atoms": 46, "contact_atoms_over_3.6_angstrom_from_the_semiconductors": 24, "structure_from_the_learned_potential": {"lattice_angstrom": [[0.0, 6.951, 0.0], [-10.033, -3.476, 0.0], [0.651, 2.692, 41.936]], "species": ["Y", "Y", "Y", "Y", "Au", "Au", "Au", "Au", "Au", "Au", "Ge", "Au", "Y", "Y", "Y", "Y", "Ge", "Ge", "Ge", "Ge", "Ge", "Ge", "Ge", "Ge", "Ge", "Ge", "Ge", "Ge", "Ge", "Ge", "Ge", "Ge", "Ge", "Ge", "Ge", "Ge", "Ge", "Ge", "Ge", "Ge", "Ge", "Ge", "Ge", "Ge", "Ge", "Ge", "Ge", "Ge", "Ge", "Ge", "Ge", "Ge", "Ge", "Ge", "Ge", "Ge", "Ge", "Ge", "Ge", "Ge", "Ge", "Ge", "Ge", "Ge", "Ge", "Ge", "Ge", "Ge", "Ge", "Ge", "Ge", "Ge", "Ge", "Ge", "Ge", "Ge", "Ge", "Ge", "Ge", "Ge", "Ge", "Ge", "Ge", "Ge", "Ge", "Ge", "Ge", "Ge", "Ge", "Ge", "Ge", "Ge", "Ge", "Ge", "Ge", "Ge", "Y", "Y", "Y", "Y", "Au", "Ge", "Au", "Au", "Au", "Au", "Au", "Au", "Y", "Y", "Y", "Y", "Y", "Y", "Y", "Y", "Au", "Au", "Au", "Au", "Y", "Y", "Y", "Y", "Au", "Au", "Au", "Au"], "cartesian_positions_angstrom": [[-0.147, 0.429, -17.208], [-0.131, 3.857, -17.138], [-5.133, 3.896, -17.099], [-5.176, 0.421, -17.092], [-2.641, 5.612, -16.799], [-7.683, 2.147, -16.811], [-2.642, 2.158, -16.754], [-7.67, -1.326, -16.741], [-5.084, 2.173, -14.746], [-0.14, 2.024, -14.76], [-0.093, 5.69, -14.797], [-5.201, -1.32, -14.726], [-2.665, 0.388, -14.257], [-7.647, 3.867, -14.248], [-2.475, 3.876, -14.195], [-7.781, 0.397, -14.181], [-5.948, -1.237, -12.116], [-10.026, -1.229, -12.114], [-4.063, 2.237, -12.092], [-1.986, 5.732, -11.896], [-8.014, 2.24, -11.861], [-2.001, 3.382, -11.077], [-8.003, -0.109, -11.072], [-4.016, -0.05, -11.069], [-5.994, 3.432, -11.077], [-10.018, 3.441, -11.064], [-1.999, 3.468, -8.617], [-4.022, 0.015, -8.612], [-8.023, -0.015, -8.613], [-6.001, 3.493, -8.617], [-10.028, -3.457, -8.614], [-10.028, 1.17, -7.803], [-6.024, 1.174, -7.792], [-4.002, 4.647, -7.79], [-2.007, 1.156, -7.783], [-8.016, -2.324, -7.78], [-8.027, -2.317, -5.325], [-4.013, 4.634, -5.325], [-6.02, 1.158, -5.325], [0.0, 4.634, -5.325], [-2.007, 1.158, -5.325], [-6.02, -1.158, -4.506], [-2.007, 5.793, -4.506], [-4.013, 2.317, -4.506], [-8.027, 2.317, -4.506], [0.0, 2.317, -4.506], [-6.02, -1.158, -2.048], [-2.007, 5.793, -2.048], [-4.013, 2.317, -2.048], [-8.027, 2.317, -2.048], [0.0, 2.317, -2.048], [-4.013, 0.0, -1.229], [0.0, 6.951, -1.229], [-2.007, 3.476, -1.229], [-6.02, 3.476, -1.229], [-8.027, 0.0, -1.229], [-4.013, 0.0, 1.229], [0.0, 6.951, 1.229], [-2.007, 3.476, 1.229], [-6.02, 3.476, 1.229], [-8.027, 0.0, 1.229], [-2.007, 1.158, 2.048], [-8.027, -2.317, 2.048], [0.0, 4.634, 2.048], [-4.013, 4.634, 2.048], [-6.02, 1.158, 2.048], [-2.007, 1.158, 4.506], [-8.027, -2.317, 4.506], [0.0, 4.634, 4.506], [-4.013, 4.634, 4.506], [-6.02, 1.158, 4.506], [0.0, 2.317, 5.325], [-6.02, -1.158, 5.325], [-8.027, 2.317, 5.325], [-2.007, 5.793, 5.325], [-4.013, 2.317, 5.325], [-10.032, -1.154, 7.781], [-4.025, 2.324, 7.78], [-8.04, 2.302, 7.791], [-6.016, -1.174, 7.793], [-2.013, 5.778, 7.804], [-2.013, 3.454, 8.614], [-4.017, 0.015, 8.615], [-10.042, -3.464, 8.614], [-6.042, 3.458, 8.617], [-8.018, -0.016, 8.617], [-2.02, 3.51, 11.064], [-4.036, 0.102, 11.079], [-6.046, 3.52, 11.078], [-8.026, 0.046, 11.078], [-10.033, -3.376, 11.078], [-4.021, 4.699, 11.876], [-0.022, 4.698, 11.881], [-2.017, 1.23, 12.118], [-6.098, 1.235, 12.114], [-7.973, -2.241, 12.11], [-4.33, -0.39, 14.18], [-9.696, 3.082, 14.185], [-4.538, 3.092, 14.262], [-9.483, -0.386, 14.256], [-1.994, 1.494, 14.76], [-2.001, 4.71, 14.795], [-6.942, 1.304, 14.737], [-7.08, -2.167, 14.738], [-9.529, -2.15, 16.749], [-4.495, 1.324, 16.75], [-4.489, 4.81, 16.8], [-9.532, 1.33, 16.793], [-7.047, 3.048, 17.093], [-6.979, -0.428, 17.098], [-1.994, -0.389, 17.126], [-1.992, 3.041, 17.225], [-9.518, 3.095, 19.572], [-4.5, -0.378, 19.569], [-9.489, -0.382, 19.581], [-4.536, 3.092, 19.567], [-7.014, 1.353, 19.881], [-1.995, 4.832, 19.878], [-7.012, -2.12, 19.884], [-1.994, 1.351, 19.869], [-1.996, -0.392, 22.368], [-6.984, -0.389, 22.369], [-2.02, 3.085, 22.352], [-7.005, 3.082, 22.368], [-9.52, 1.353, 22.069], [-4.502, 4.826, 22.047], [-9.516, -2.13, 22.055], [-4.5, 1.349, 22.058]]}, "structure_relaxed_in_r2scan": {"lattice_angstrom": [[0.0, 6.951, 0.0], [-10.033, -3.476, 0.0], [0.636, 2.685, 41.885]], "species": ["Y", "Y", "Y", "Y", "Au", "Au", "Au", "Au", "Au", "Au", "Ge", "Au", "Y", "Y", "Y", "Y", "Ge", "Ge", "Ge", "Ge", "Ge", "Ge", "Ge", "Ge", "Ge", "Ge", "Ge", "Ge", "Ge", "Ge", "Ge", "Ge", "Ge", "Ge", "Ge", "Ge", "Ge", "Ge", "Ge", "Ge", "Ge", "Ge", "Ge", "Ge", "Ge", "Ge", "Ge", "Ge", "Ge", "Ge", "Ge", "Ge", "Ge", "Ge", "Ge", "Ge", "Ge", "Ge", "Ge", "Ge", "Ge", "Ge", "Ge", "Ge", "Ge", "Ge", "Ge", "Ge", "Ge", "Ge", "Ge", "Ge", "Ge", "Ge", "Ge", "Ge", "Ge", "Ge", "Ge", "Ge", "Ge", "Ge", "Ge", "Ge", "Ge", "Ge", "Ge", "Ge", "Ge", "Ge", "Ge", "Ge", "Ge", "Ge", "Ge", "Ge", "Y", "Y", "Y", "Y", "Au", "Ge", "Au", "Au", "Au", "Au", "Au", "Au", "Y", "Y", "Y", "Y", "Y", "Y", "Y", "Y", "Au", "Au", "Au", "Au", "Y", "Y", "Y", "Y", "Au", "Au", "Au", "Au"], "cartesian_positions_angstrom": [[-0.119, 0.446, -17.225], [-0.118, 3.856, -17.136], [-5.109, 3.919, -17.101], [-5.152, 0.445, -17.088], [-2.618, 5.646, -16.726], [-7.67, 2.17, -16.761], [-2.606, 2.153, -16.705], [-7.649, -1.317, -16.695], [-4.989, 2.214, -14.742], [-0.091, 1.994, -14.736], [-0.105, 5.728, -14.811], [-5.248, -1.291, -14.735], [-2.657, 0.404, -14.192], [-7.594, 3.866, -14.231], [-2.432, 3.894, -14.184], [-7.796, 0.413, -14.184], [-5.959, -1.219, -12.094], [-10.059, -1.234, -12.109], [-4.103, 2.253, -12.07], [-2.014, 5.72, -11.883], [-8.044, 2.247, -11.875], [-2.031, 3.369, -11.072], [-8.026, -0.108, -11.083], [-4.031, -0.046, -11.047], [-6.028, 3.436, -11.061], [-10.046, 3.433, -11.064], [-2.016, 3.463, -8.6], [-4.024, 0.013, -8.592], [-8.026, -0.016, -8.607], [-6.015, 3.489, -8.602], [-10.038, -3.465, -8.61], [-10.035, 1.159, -7.806], [-6.025, 1.164, -7.79], [-4.013, 4.638, -7.787], [-2.008, 1.148, -7.78], [-8.027, -2.33, -7.783], [-8.027, -2.317, -5.325], [-4.013, 4.634, -5.325], [-6.02, 1.158, -5.325], [0.0, 4.634, -5.325], [-2.007, 1.158, -5.325], [-6.02, -1.158, -4.506], [-2.007, 5.793, -4.506], [-4.013, 2.317, -4.506], [-8.027, 2.317, -4.506], [0.0, 2.317, -4.506], [-6.02, -1.158, -2.048], [-2.007, 5.793, -2.048], [-4.013, 2.317, -2.048], [-8.027, 2.317, -2.048], [0.0, 2.317, -2.048], [-4.013, 0.0, -1.229], [0.0, 6.951, -1.229], [-2.007, 3.476, -1.229], [-6.02, 3.476, -1.229], [-8.027, 0.0, -1.229], [-4.013, 0.0, 1.229], [0.0, 6.951, 1.229], [-2.007, 3.476, 1.229], [-6.02, 3.476, 1.229], [-8.027, 0.0, 1.229], [-2.007, 1.158, 2.048], [-8.027, -2.317, 2.048], [0.0, 4.634, 2.048], [-4.013, 4.634, 2.048], [-6.02, 1.158, 2.048], [-2.007, 1.158, 4.506], [-8.027, -2.317, 4.506], [0.0, 4.634, 4.506], [-4.013, 4.634, 4.506], [-6.02, 1.158, 4.506], [0.0, 2.317, 5.325], [-6.02, -1.158, 5.325], [-8.027, 2.317, 5.325], [-2.007, 5.793, 5.325], [-4.013, 2.317, 5.325], [-10.037, -1.146, 7.781], [-4.018, 2.33, 7.783], [-8.032, 2.314, 7.789], [-6.02, -1.163, 7.79], [-2.01, 5.792, 7.807], [-2.009, 3.465, 8.613], [-4.02, 0.015, 8.608], [-10.03, -3.461, 8.603], [-6.03, 3.463, 8.601], [-8.021, -0.013, 8.597], [-2.007, 3.52, 11.069], [-4.027, 0.107, 11.085], [-6.024, 3.518, 11.061], [-8.022, 0.043, 11.054], [-10.023, -3.366, 11.077], [-4.008, 4.704, 11.888], [-0.003, 4.709, 11.877], [-2.003, 1.236, 12.116], [-6.096, 1.22, 12.09], [-7.951, -2.256, 12.084], [-4.319, -0.404, 14.191], [-9.712, 3.061, 14.19], [-4.557, 3.088, 14.237], [-9.471, -0.395, 14.199], [-2.003, 1.51, 14.744], [-1.99, 4.688, 14.821], [-6.878, 1.28, 14.748], [-7.151, -2.208, 14.744], [-9.542, -2.142, 16.708], [-4.497, 1.314, 16.714], [-4.491, 4.788, 16.757], [-9.544, 1.294, 16.742], [-7.048, 3.029, 17.103], [-6.993, -0.447, 17.104], [-1.992, -0.379, 17.14], [-2.004, 3.033, 17.245], [-9.513, 3.102, 19.55], [-4.503, -0.38, 19.549], [-9.498, -0.391, 19.568], [-4.531, 3.091, 19.57], [-7.011, 1.353, 19.874], [-1.995, 4.851, 19.853], [-7.006, -2.124, 19.88], [-1.996, 1.338, 19.891], [-1.996, -0.399, 22.351], [-6.985, -0.389, 22.33], [-2.013, 3.093, 22.333], [-7.001, 3.081, 22.35], [-9.517, 1.361, 22.012], [-4.503, 4.828, 22.019], [-9.512, -2.15, 22.047], [-4.499, 1.346, 22.03]]}}, {"contact_face": "(100)", "contact_strains_percent": [-2.0, -3.0], "area_angstrom2": 97.6, "formula": "Au24Ge112Y30", "electron_barrier_eV": 0.15, "hole_barrier_eV": 0.5, "interface_energy_J_per_m2": -0.08, "k_mesh": [4, 2, 1], "largest_force_eV_per_angstrom": 0.046, "relaxation_settled": true, "thickest_mixed_layer_angstrom": 0.0, "contact_atoms": 54, "contact_atoms_over_3.6_angstrom_from_the_semiconductors": 40, "structure_from_the_learned_potential": {"lattice_angstrom": [[0.0, 6.951, 0.0], [-14.047, -3.476, 0.0], [5.229, 0.134, 39.313]], "species": ["Au", "Au", "Au", "Au", "Au", "Au", "Au", "Au", "Y", "Y", "Y", "Y", "Y", "Y", "Y", "Ge", "Ge", "Ge", "Ge", "Ge", "Ge", "Ge", "Ge", "Ge", "Ge", "Ge", "Ge", "Ge", "Ge", "Ge", "Ge", "Ge", "Ge", "Ge", "Ge", "Ge", "Ge", "Ge", "Ge", "Ge", "Ge", "Ge", "Ge", "Ge", "Ge", "Ge", "Ge", "Ge", "Ge", "Ge", "Ge", "Ge", "Ge", "Ge", "Ge", "Ge", "Ge", "Ge", "Ge", "Ge", "Ge", "Ge", "Ge", "Ge", "Ge", "Ge", "Ge", "Ge", "Ge", "Ge", "Ge", "Ge", "Ge", "Ge", "Ge", "Ge", "Ge", "Ge", "Ge", "Ge", "Ge", "Ge", "Ge", "Ge", "Ge", "Ge", "Ge", "Ge", "Ge", "Ge", "Ge", "Ge", "Ge", "Ge", "Ge", "Ge", "Ge", "Ge", "Ge", "Ge", "Ge", "Ge", "Ge", "Ge", "Ge", "Ge", "Ge", "Ge", "Ge", "Ge", "Ge", "Ge", "Ge", "Ge", "Ge", "Ge", "Ge", "Ge", "Ge", "Ge", "Ge", "Ge", "Ge", "Ge", "Ge", "Ge", "Ge", "Y", "Y", "Y", "Y", "Y", "Y", "Y", "Au", "Au", "Au", "Au", "Au", "Au", "Au", "Au", "Y", "Y", "Y", "Y", "Y", "Y", "Y", "Y", "Au", "Au", "Au", "Au", "Au", "Au", "Au", "Au", "Y", "Y", "Y", "Y", "Y", "Y", "Y", "Y"], "cartesian_positions_angstrom": [[-5.888, 5.434, -16.128], [-9.543, 1.404, -16.134], [-2.173, 5.414, -16.102], [-12.674, 1.879, -16.178], [-5.852, 1.393, -16.067], [-9.406, -1.55, -16.208], [-12.522, -2.07, -16.097], [-2.185, 1.405, -16.043], [-14.221, 3.479, -14.157], [-10.227, 3.474, -14.212], [-4.015, -0.027, -14.138], [-6.001, 3.447, -14.006], [-7.835, 0.013, -14.198], [-1.968, 3.446, -14.0], [-11.837, -0.006, -14.18], [-3.995, 2.311, -12.054], [-9.978, -1.177, -12.111], [-13.982, -1.16, -12.104], [-5.994, -1.157, -12.035], [-8.059, 2.317, -12.122], [-2.013, 5.791, -12.026], [-12.059, 2.305, -12.108], [-6.034, 3.464, -11.035], [-8.014, 0.007, -11.075], [-4.002, 0.006, -11.027], [-10.042, 3.468, -11.09], [-14.03, 3.478, -11.066], [-1.965, 3.463, -11.026], [-11.991, -0.004, -11.084], [-6.024, 3.474, -8.595], [-8.026, 0.002, -8.621], [-4.009, 0.001, -8.586], [-10.032, 3.473, -8.632], [-14.032, 3.476, -8.614], [-1.993, 3.472, -8.587], [-12.023, -0.002, -8.628], [-4.01, 4.629, -7.789], [-10.027, 1.162, -7.796], [-8.034, 4.637, -7.798], [-6.023, 1.156, -7.788], [-14.028, 1.158, -7.795], [-1.993, 1.151, -7.786], [-12.029, -2.316, -7.796], [-8.027, 4.634, -5.325], [-4.013, 4.634, -5.325], [-6.02, 1.158, -5.325], [0.0, 4.634, -5.325], [-2.007, 1.158, -5.325], [-10.033, 1.158, -5.325], [-12.04, -2.317, -5.325], [-6.02, -1.158, -4.506], [-2.007, 5.793, -4.506], [-4.013, 2.317, -4.506], [-12.04, 2.317, -4.506], [0.0, 2.317, -4.506], [-8.027, 2.317, -4.506], [-10.033, -1.158, -4.506], [-6.02, -1.158, -2.048], [-2.007, 5.793, -2.048], [-4.013, 2.317, -2.048], [-12.04, 2.317, -2.048], [0.0, 2.317, -2.048], [-8.027, 2.317, -2.048], [-10.033, -1.158, -2.048], [-4.013, 0.0, -1.229], [0.0, 6.951, -1.229], [-2.007, 3.476, -1.229], [-10.033, 3.476, -1.229], [-12.04, 0.0, -1.229], [-6.02, 3.476, -1.229], [-8.027, 0.0, -1.229], [-4.013, 0.0, 1.229], [0.0, 6.951, 1.229], [-2.007, 3.476, 1.229], [-10.033, 3.476, 1.229], [-12.04, 0.0, 1.229], [-6.02, 3.476, 1.229], [-8.027, 0.0, 1.229], [-2.007, 1.158, 2.048], [-12.04, -2.317, 2.048], [0.0, 4.634, 2.048], [-8.027, 4.634, 2.048], [-10.033, 1.158, 2.048], [-4.013, 4.634, 2.048], [-6.02, 1.158, 2.048], [-2.007, 1.158, 4.506], [-12.04, -2.317, 4.506], [0.0, 4.634, 4.506], [-8.027, 4.634, 4.506], [-10.033, 1.158, 4.506], [-4.013, 4.634, 4.506], [-6.02, 1.158, 4.506], [0.0, 2.317, 5.325], [-10.033, -1.158, 5.325], [-12.04, 2.317, 5.325], [-6.02, -1.158, 5.325], [-8.027, 2.317, 5.325], [-2.007, 5.793, 5.325], [-4.013, 2.317, 5.325], [-8.038, 2.322, 7.787], [-4.011, 2.32, 7.786], [-12.048, 2.314, 7.796], [-10.051, -1.161, 7.793], [-14.051, -1.164, 7.794], [-6.026, -1.156, 7.79], [-2.0, 5.792, 7.796], [-8.042, 0.002, 8.586], [-10.046, 3.473, 8.615], [-6.024, 3.473, 8.587], [-12.055, 0.0, 8.627], [-4.011, 0.002, 8.59], [-2.006, 3.474, 8.616], [-14.045, 3.476, 8.629], [-8.067, 0.012, 11.026], [-12.088, 0.002, 11.085], [-10.046, 3.471, 11.069], [-6.029, 3.468, 11.028], [-4.002, 0.011, 11.032], [-2.019, 3.469, 11.071], [-14.032, -3.47, 11.089], [-8.018, 4.635, 12.021], [-12.021, -2.308, 12.107], [-4.039, 4.63, 12.027], [-1.974, 1.155, 12.111], [-0.054, 4.649, 12.103], [-6.038, 1.162, 12.051], [-10.1, 1.155, 12.099], [-8.073, 0.036, 14.005], [-12.259, 0.003, 14.195], [-4.027, 0.031, 14.003], [-13.864, 3.48, 14.212], [-6.014, 3.503, 14.143], [-2.189, 3.466, 14.186], [-9.855, 3.482, 14.154], [-4.147, 2.076, 16.059], [-11.512, 2.054, 16.103], [-7.852, 2.071, 16.045], [-7.859, -1.942, 16.097], [-0.601, 5.006, 16.202], [-4.115, 4.989, 16.113], [-11.371, -1.879, 16.186], [-0.475, 2.077, 16.135], [-12.855, 0.092, 18.035], [-2.399, 3.511, 18.103], [-6.023, 3.542, 17.902], [-9.621, 3.522, 17.95], [-13.15, 3.566, 17.961], [-2.406, 0.077, 17.407], [-5.982, 0.061, 17.348], [-9.539, 0.086, 17.531], [-11.057, -1.48, 19.842], [-0.538, 2.013, 19.922], [-4.252, 1.582, 19.383], [-7.754, 1.614, 19.489], [-11.02, 1.599, 19.871], [-0.588, 5.104, 19.886], [-4.206, 5.459, 19.408], [-7.786, -1.48, 19.456], [-12.854, 0.071, 21.943], [-2.374, 3.522, 21.908], [-5.68, 3.505, 21.322], [-9.205, 3.558, 21.385], [-12.8, 3.537, 21.386], [-2.387, 0.089, 21.212], [-5.965, 0.029, 21.29], [-9.283, 0.041, 21.805]]}, "structure_relaxed_in_r2scan": {"lattice_angstrom": [[0.0, 6.951, 0.0], [-14.047, -3.476, 0.0], [5.249, 0.108, 39.247]], "species": ["Au", "Au", "Au", "Au", "Au", "Au", "Au", "Au", "Y", "Y", "Y", "Y", "Y", "Y", "Y", "Ge", "Ge", "Ge", "Ge", "Ge", "Ge", "Ge", "Ge", "Ge", "Ge", "Ge", "Ge", "Ge", "Ge", "Ge", "Ge", "Ge", "Ge", "Ge", "Ge", "Ge", "Ge", "Ge", "Ge", "Ge", "Ge", "Ge", "Ge", "Ge", "Ge", "Ge", "Ge", "Ge", "Ge", "Ge", "Ge", "Ge", "Ge", "Ge", "Ge", "Ge", "Ge", "Ge", "Ge", "Ge", "Ge", "Ge", "Ge", "Ge", "Ge", "Ge", "Ge", "Ge", "Ge", "Ge", "Ge", "Ge", "Ge", "Ge", "Ge", "Ge", "Ge", "Ge", "Ge", "Ge", "Ge", "Ge", "Ge", "Ge", "Ge", "Ge", "Ge", "Ge", "Ge", "Ge", "Ge", "Ge", "Ge", "Ge", "Ge", "Ge", "Ge", "Ge", "Ge", "Ge", "Ge", "Ge", "Ge", "Ge", "Ge", "Ge", "Ge", "Ge", "Ge", "Ge", "Ge", "Ge", "Ge", "Ge", "Ge", "Ge", "Ge", "Ge", "Ge", "Ge", "Ge", "Ge", "Ge", "Ge", "Ge", "Ge", "Ge", "Y", "Y", "Y", "Y", "Y", "Y", "Y", "Au", "Au", "Au", "Au", "Au", "Au", "Au", "Au", "Y", "Y", "Y", "Y", "Y", "Y", "Y", "Y", "Au", "Au", "Au", "Au", "Au", "Au", "Au", "Au", "Y", "Y", "Y", "Y", "Y", "Y", "Y", "Y"], "cartesian_positions_angstrom": [[-5.907, 5.461, -16.108], [-9.576, 1.378, -16.098], [-2.152, 5.445, -16.09], [-12.658, 1.905, -16.179], [-5.876, 1.382, -16.014], [-9.427, -1.539, -16.209], [-12.489, -2.115, -16.05], [-2.172, 1.392, -16.005], [-14.218, 3.48, -14.125], [-10.222, 3.461, -14.21], [-4.013, -0.036, -14.106], [-5.987, 3.443, -14.017], [-7.847, 0.01, -14.159], [-1.994, 3.442, -14.017], [-11.832, -0.02, -14.187], [-4.0, 2.333, -12.016], [-9.986, -1.156, -12.075], [-14.011, -1.14, -12.08], [-5.997, -1.139, -11.99], [-8.046, 2.327, -12.09], [-2.017, 5.806, -11.984], [-12.061, 2.316, -12.075], [-6.032, 3.478, -11.018], [-8.018, 0.015, -11.051], [-4.005, 0.019, -11.007], [-10.038, 3.474, -11.084], [-14.034, 3.489, -11.047], [-1.977, 3.478, -11.009], [-12.011, -0.002, -11.076], [-6.022, 3.475, -8.581], [-8.026, 0.004, -8.601], [-4.008, 0.003, -8.57], [-10.033, 3.476, -8.623], [-14.034, 3.48, -8.598], [-1.994, 3.474, -8.575], [-12.028, -0.0, -8.618], [-4.008, 4.627, -7.784], [-10.031, 1.159, -7.793], [-8.033, 4.632, -7.792], [-6.021, 1.152, -7.781], [-14.029, 1.156, -7.79], [-1.995, 1.15, -7.78], [-12.03, -2.318, -7.792], [-8.027, 4.634, -5.325], [-4.013, 4.634, -5.325], [-6.02, 1.158, -5.325], [0.0, 4.634, -5.325], [-2.007, 1.158, -5.325], [-10.033, 1.158, -5.325], [-12.04, -2.317, -5.325], [-6.02, -1.158, -4.506], [-2.007, 5.793, -4.506], [-4.013, 2.317, -4.506], [-12.04, 2.317, -4.506], [0.0, 2.317, -4.506], [-8.027, 2.317, -4.506], [-10.033, -1.158, -4.506], [-6.02, -1.158, -2.048], [-2.007, 5.793, -2.048], [-4.013, 2.317, -2.048], [-12.04, 2.317, -2.048], [0.0, 2.317, -2.048], [-8.027, 2.317, -2.048], [-10.033, -1.158, -2.048], [-4.013, 0.0, -1.229], [0.0, 6.951, -1.229], [-2.007, 3.476, -1.229], [-10.033, 3.476, -1.229], [-12.04, 0.0, -1.229], [-6.02, 3.476, -1.229], [-8.027, 0.0, -1.229], [-4.013, 0.0, 1.229], [0.0, 6.951, 1.229], [-2.007, 3.476, 1.229], [-10.033, 3.476, 1.229], [-12.04, 0.0, 1.229], [-6.02, 3.476, 1.229], [-8.027, 0.0, 1.229], [-2.007, 1.158, 2.048], [-12.04, -2.317, 2.048], [0.0, 4.634, 2.048], [-8.027, 4.634, 2.048], [-10.033, 1.158, 2.048], [-4.013, 4.634, 2.048], [-6.02, 1.158, 2.048], [-2.007, 1.158, 4.506], [-12.04, -2.317, 4.506], [0.0, 4.634, 4.506], [-8.027, 4.634, 4.506], [-10.033, 1.158, 4.506], [-4.013, 4.634, 4.506], [-6.02, 1.158, 4.506], [0.0, 2.317, 5.325], [-10.033, -1.158, 5.325], [-12.04, 2.317, 5.325], [-6.02, -1.158, 5.325], [-8.027, 2.317, 5.325], [-2.007, 5.793, 5.325], [-4.013, 2.317, 5.325], [-8.038, 2.325, 7.782], [-4.011, 2.324, 7.783], [-12.049, 2.318, 7.794], [-10.05, -1.156, 7.792], [-14.048, -1.159, 7.795], [-6.024, -1.151, 7.786], [-2.0, 5.796, 7.794], [-8.039, 0.001, 8.58], [-10.044, 3.471, 8.602], [-6.024, 3.473, 8.574], [-12.051, 0.0, 8.622], [-4.011, 0.001, 8.585], [-2.006, 3.472, 8.604], [-14.046, 3.475, 8.626], [-8.054, -0.003, 11.016], [-12.067, 0.002, 11.081], [-10.043, 3.463, 11.053], [-6.026, 3.458, 11.012], [-4.001, -0.003, 11.024], [-2.014, 3.461, 11.056], [-14.038, -3.474, 11.088], [-8.014, 4.621, 11.991], [-12.017, -2.315, 12.083], [-4.034, 4.614, 11.997], [-1.984, 1.148, 12.094], [-0.045, 4.63, 12.079], [-6.032, 1.144, 12.024], [-10.068, 1.141, 12.086], [-8.043, 0.037, 14.028], [-12.246, 0.025, 14.199], [-4.043, 0.036, 14.024], [-13.858, 3.493, 14.218], [-6.016, 3.512, 14.116], [-2.179, 3.468, 14.168], [-9.86, 3.474, 14.133], [-4.144, 2.097, 16.023], [-11.575, 2.117, 16.068], [-7.865, 2.089, 16.016], [-7.884, -1.965, 16.103], [-0.595, 5.016, 16.221], [-4.115, 4.971, 16.115], [-11.4, -1.894, 16.194], [-0.447, 2.104, 16.108], [-12.856, 0.103, 18.037], [-2.395, 3.502, 18.075], [-6.032, 3.525, 17.86], [-9.643, 3.499, 17.932], [-13.175, 3.576, 18.009], [-2.424, 0.071, 17.404], [-5.99, 0.045, 17.372], [-9.558, 0.08, 17.524], [-11.052, -1.47, 19.824], [-0.52, 2.038, 19.924], [-4.261, 1.55, 19.338], [-7.761, 1.592, 19.455], [-11.018, 1.586, 19.886], [-0.581, 5.08, 19.888], [-4.201, 5.468, 19.368], [-7.796, -1.476, 19.388], [-12.836, 0.069, 21.888], [-2.351, 3.519, 21.86], [-5.647, 3.492, 21.242], [-9.18, 3.568, 21.343], [-12.79, 3.54, 21.392], [-2.384, 0.089, 21.188], [-5.964, 0.012, 21.231], [-9.26, 0.036, 21.755]]}}, {"contact_face": "(210)", "contact_strains_percent": [0.1, -3.0], "area_angstrom2": 55.8, "formula": "Au14Ge56Y18", "electron_barrier_eV": 0.43, "hole_barrier_eV": 0.22, "interface_energy_J_per_m2": 0.09, "rough_electron_barriers_at_the_semiconductors_upper_and_lower_faces_from_the_field_in_its_middle_eV": [-0.1, 0.95], "k_mesh": [4, 4, 1], "largest_force_eV_per_angstrom": 0.082, "relaxation_settled": true, "thickest_mixed_layer_angstrom": 2.3, "contact_atoms": 32, "contact_atoms_over_3.6_angstrom_from_the_semiconductors": 14, "structure_from_the_learned_potential": {"lattice_angstrom": [[0.0, 6.951, 0.0], [-8.027, 0.0, 0.0], [-2.63, -3.038, 36.43]], "species": ["Y", "Y", "Au", "Au", "Y", "Au", "Y", "Au", "Y", "Ge", "Ge", "Y", "Ge", "Ge", "Ge", "Ge", "Ge", "Ge", "Ge", "Ge", "Ge", "Ge", "Ge", "Ge", "Ge", "Ge", "Ge", "Ge", "Ge", "Ge", "Ge", "Ge", "Ge", "Ge", "Ge", "Ge", "Ge", "Ge", "Ge", "Ge", "Ge", "Ge", "Ge", "Ge", "Ge", "Ge", "Ge", "Ge", "Ge", "Ge", "Ge", "Ge", "Ge", "Ge", "Ge", "Ge", "Ge", "Ge", "Ge", "Ge", "Ge", "Ge", "Ge", "Ge", "Y", "Y", "Y", "Y", "Ge", "Ge", "Au", "Au", "Y", "Y", "Au", "Au", "Y", "Y", "Au", "Au", "Y", "Y", "Au", "Au", "Y", "Y", "Au", "Au"], "cartesian_positions_angstrom": [[-2.919, 4.037, -16.317], [-3.39, 0.598, -16.087], [-5.525, 5.531, -15.568], [-5.549, 2.553, -15.402], [-7.392, 0.518, -14.279], [-1.994, 6.004, -14.152], [-7.878, 4.022, -14.006], [-2.132, 2.058, -14.036], [-4.094, 4.181, -13.102], [-6.178, 5.724, -12.061], [-0.125, 2.108, -11.8], [-3.978, 0.839, -11.805], [-2.061, 5.64, -11.586], [-6.014, 3.244, -11.129], [-2.185, 3.21, -10.985], [-0.01, 6.778, -10.88], [-3.975, 0.024, -8.897], [-6.022, 3.478, -8.64], [-2.034, 3.454, -8.541], [-7.984, 0.015, -8.444], [-4.03, 4.719, -7.826], [-5.906, 1.154, -7.787], [-2.061, 1.122, -7.77], [-8.027, 4.611, -7.772], [-6.02, 1.158, -5.325], [0.0, 4.634, -5.325], [-2.007, 1.158, -5.325], [-4.013, 4.634, -5.325], [-4.013, 2.317, -4.506], [-6.02, 5.793, -4.506], [0.0, 2.317, -4.506], [-2.007, 5.793, -4.506], [-4.013, 2.317, -2.048], [-6.02, 5.793, -2.048], [0.0, 2.317, -2.048], [-2.007, 5.793, -2.048], [-2.007, 3.476, -1.229], [-4.013, 6.951, -1.229], [-6.02, 3.476, -1.229], [0.0, 6.951, -1.229], [-2.007, 3.476, 1.229], [-4.013, 6.951, 1.229], [-6.02, 3.476, 1.229], [0.0, 6.951, 1.229], [0.0, 4.634, 2.048], [-2.007, 1.158, 2.048], [-4.013, 4.634, 2.048], [-6.02, 1.158, 2.048], [0.0, 4.634, 4.506], [-2.007, 1.158, 4.506], [-4.013, 4.634, 4.506], [-6.02, 1.158, 4.506], [-6.02, 5.793, 5.325], [0.0, 2.317, 5.325], [-2.007, 5.793, 5.325], [-4.013, 2.317, 5.325], [-6.001, 5.729, 7.77], [-2.029, 5.819, 7.796], [-0.021, 2.258, 7.829], [-4.028, 2.342, 7.865], [-7.973, 6.808, 8.773], [-1.961, 3.563, 8.803], [-6.104, 3.461, 8.81], [-4.076, -0.006, 8.804], [-1.895, 1.149, 10.393], [-4.132, 4.599, 10.642], [-6.16, 1.097, 10.795], [0.018, 4.506, 11.104], [-5.841, 5.892, 12.717], [-5.724, 3.128, 12.776], [-0.844, 2.446, 12.9], [-0.953, 6.513, 12.896], [-3.453, 0.999, 13.551], [-2.804, 4.46, 13.879], [-4.911, 6.04, 15.248], [-4.912, 2.915, 15.263], [-7.447, 4.481, 15.064], [-7.235, 0.988, 14.93], [-1.651, 2.547, 15.914], [-1.666, 6.37, 15.942], [-4.002, 1.003, 17.19], [-4.047, 4.482, 17.502], [-6.586, 2.734, 17.66], [-6.588, 6.188, 17.693], [-0.891, 0.965, 18.533], [-0.885, 4.444, 18.458], [-3.09, 2.765, 19.788], [-3.073, 6.177, 19.825]]}, "structure_relaxed_in_r2scan": {"lattice_angstrom": [[0.0, 6.951, 0.0], [-8.027, 0.0, 0.0], [-2.648, -3.019, 36.41]], "species": ["Y", "Y", "Au", "Au", "Y", "Au", "Y", "Au", "Y", "Ge", "Ge", "Y", "Ge", "Ge", "Ge", "Ge", "Ge", "Ge", "Ge", "Ge", "Ge", "Ge", "Ge", "Ge", "Ge", "Ge", "Ge", "Ge", "Ge", "Ge", "Ge", "Ge", "Ge", "Ge", "Ge", "Ge", "Ge", "Ge", "Ge", "Ge", "Ge", "Ge", "Ge", "Ge", "Ge", "Ge", "Ge", "Ge", "Ge", "Ge", "Ge", "Ge", "Ge", "Ge", "Ge", "Ge", "Ge", "Ge", "Ge", "Ge", "Ge", "Ge", "Ge", "Ge", "Y", "Y", "Y", "Y", "Ge", "Ge", "Au", "Au", "Y", "Y", "Au", "Au", "Y", "Y", "Au", "Au", "Y", "Y", "Au", "Au", "Y", "Y", "Au", "Au"], "cartesian_positions_angstrom": [[-2.918, 4.05, -16.311], [-3.444, 0.615, -16.036], [-5.521, 5.523, -15.543], [-5.577, 2.572, -15.432], [-7.37, 0.52, -14.194], [-1.963, 5.978, -14.162], [-7.817, 4.026, -13.925], [-2.086, 2.061, -14.057], [-4.106, 4.147, -13.095], [-6.126, 5.722, -11.996], [-0.123, 2.113, -11.77], [-3.951, 0.814, -11.773], [-2.094, 5.627, -11.567], [-5.979, 3.215, -11.092], [-2.192, 3.188, -10.988], [-0.027, 6.758, -10.907], [-4.006, 0.035, -8.88], [-6.026, 3.482, -8.61], [-2.044, 3.475, -8.536], [-8.0, 0.028, -8.452], [-4.038, 4.724, -7.83], [-5.923, 1.154, -7.783], [-2.075, 1.129, -7.778], [-8.036, 4.616, -7.781], [-6.02, 1.158, -5.325], [0.0, 4.634, -5.325], [-2.007, 1.158, -5.325], [-4.013, 4.634, -5.325], [-4.013, 2.317, -4.506], [-6.02, 5.793, -4.506], [0.0, 2.317, -4.506], [-2.007, 5.793, -4.506], [-4.013, 2.317, -2.048], [-6.02, 5.793, -2.048], [0.0, 2.317, -2.048], [-2.007, 5.793, -2.048], [-2.007, 3.476, -1.229], [-4.013, 6.951, -1.229], [-6.02, 3.476, -1.229], [0.0, 6.951, -1.229], [-2.007, 3.476, 1.229], [-4.013, 6.951, 1.229], [-6.02, 3.476, 1.229], [0.0, 6.951, 1.229], [0.0, 4.634, 2.048], [-2.007, 1.158, 2.048], [-4.013, 4.634, 2.048], [-6.02, 1.158, 2.048], [0.0, 4.634, 4.506], [-2.007, 1.158, 4.506], [-4.013, 4.634, 4.506], [-6.02, 1.158, 4.506], [-6.02, 5.793, 5.325], [0.0, 2.317, 5.325], [-2.007, 5.793, 5.325], [-4.013, 2.317, 5.325], [-6.007, 5.726, 7.782], [-2.015, 5.806, 7.816], [-0.019, 2.261, 7.782], [-4.025, 2.338, 7.825], [-7.96, 6.867, 8.755], [-1.957, 3.5, 8.773], [-6.106, 3.422, 8.777], [-4.082, 0.001, 8.78], [-1.914, 1.113, 10.496], [-4.094, 4.567, 10.584], [-6.181, 1.123, 10.921], [0.054, 4.544, 11.162], [-5.705, 5.87, 12.705], [-5.678, 3.218, 12.772], [-0.813, 2.449, 12.911], [-0.946, 6.548, 12.943], [-3.463, 1.015, 13.592], [-2.793, 4.476, 13.865], [-4.912, 6.02, 15.287], [-4.906, 2.936, 15.276], [-7.466, 4.482, 15.067], [-7.242, 0.997, 14.94], [-1.672, 2.543, 15.907], [-1.671, 6.369, 15.983], [-3.998, 1.0, 17.22], [-4.082, 4.464, 17.572], [-6.597, 2.736, 17.611], [-6.612, 6.202, 17.672], [-0.887, 0.995, 18.522], [-0.905, 4.458, 18.447], [-3.071, 2.736, 19.805], [-3.055, 6.22, 19.852]]}}, {"contact_face": "(100)", "contact_strains_percent": [-3.0, -6.7], "area_angstrom2": 69.7, "formula": "Au18Ge80Y22", "electron_barrier_eV": 0.18, "hole_barrier_eV": 0.47, "interface_energy_J_per_m2": -0.15, "k_mesh": [4, 4, 1], "largest_force_eV_per_angstrom": 0.05, "relaxation_settled": true, "thickest_mixed_layer_angstrom": 0.0, "contact_atoms": 40, "contact_atoms_over_3.6_angstrom_from_the_semiconductors": 30, "structure_from_the_learned_potential": {"lattice_angstrom": [[0.0, 6.951, 0.0], [-10.033, -3.476, 0.0], [-4.531, -3.332, 39.619]], "species": ["Au", "Au", "Au", "Au", "Au", "Au", "Y", "Y", "Y", "Y", "Y", "Ge", "Ge", "Ge", "Ge", "Ge", "Ge", "Ge", "Ge", "Ge", "Ge", "Ge", "Ge", "Ge", "Ge", "Ge", "Ge", "Ge", "Ge", "Ge", "Ge", "Ge", "Ge", "Ge", "Ge", "Ge", "Ge", "Ge", "Ge", "Ge", "Ge", "Ge", "Ge", "Ge", "Ge", "Ge", "Ge", "Ge", "Ge", "Ge", "Ge", "Ge", "Ge", "Ge", "Ge", "Ge", "Ge", "Ge", "Ge", "Ge", "Ge", "Ge", "Ge", "Ge", "Ge", "Ge", "Ge", "Ge", "Ge", "Ge", "Ge", "Ge", "Ge", "Ge", "Ge", "Ge", "Ge", "Ge", "Ge", "Ge", "Ge", "Ge", "Ge", "Ge", "Ge", "Ge", "Ge", "Ge", "Ge", "Ge", "Ge", "Y", "Y", "Y", "Y", "Y", "Au", "Au", "Au", "Au", "Au", "Au", "Y", "Y", "Y", "Y", "Y", "Y", "Au", "Au", "Au", "Au", "Au", "Au", "Y", "Y", "Y", "Y", "Y", "Y"], "cartesian_positions_angstrom": [[-6.396, -1.526, -16.14], [-3.304, 1.929, -16.211], [-0.144, 1.974, -16.131], [-6.311, 1.377, -16.077], [-0.105, 4.839, -16.054], [-3.406, 4.867, -16.156], [-5.802, 3.454, -14.135], [-8.133, 0.008, -14.172], [-1.886, 3.461, -14.092], [-4.159, -0.025, -14.226], [-10.09, 3.45, -14.006], [-2.043, 5.8, -12.08], [-7.991, 2.324, -12.123], [-6.019, -1.165, -12.091], [-3.967, 2.286, -12.072], [0.027, 2.314, -12.015], [-5.995, 3.468, -11.074], [-4.021, -0.008, -11.06], [-7.994, 0.017, -11.066], [-1.995, 3.481, -11.038], [-10.02, 3.457, -11.035], [-6.013, 3.473, -8.623], [-4.012, -0.003, -8.612], [-8.014, 0.004, -8.616], [-10.025, 3.472, -8.596], [-2.003, 3.478, -8.596], [-2.006, 1.155, -7.792], [-8.016, -2.315, -7.795], [-6.013, 1.16, -7.79], [-4.013, 4.634, -7.79], [-10.024, 1.154, -7.788], [-8.027, -2.317, -5.325], [-4.013, 4.634, -5.325], [-6.02, 1.158, -5.325], [0.0, 4.634, -5.325], [-2.007, 1.158, -5.325], [-6.02, -1.158, -4.506], [-2.007, 5.793, -4.506], [-4.013, 2.317, -4.506], [-8.027, 2.317, -4.506], [0.0, 2.317, -4.506], [-6.02, -1.158, -2.048], [-2.007, 5.793, -2.048], [-4.013, 2.317, -2.048], [-8.027, 2.317, -2.048], [0.0, 2.317, -2.048], [-4.013, 0.0, -1.229], [0.0, 6.951, -1.229], [-2.007, 3.476, -1.229], [-6.02, 3.476, -1.229], [-8.027, 0.0, -1.229], [-4.013, 0.0, 1.229], [0.0, 6.951, 1.229], [-2.007, 3.476, 1.229], [-6.02, 3.476, 1.229], [-8.027, 0.0, 1.229], [-2.007, 1.158, 2.048], [-8.027, -2.317, 2.048], [0.0, 4.634, 2.048], [-4.013, 4.634, 2.048], [-6.02, 1.158, 2.048], [-2.007, 1.158, 4.506], [-8.027, -2.317, 4.506], [0.0, 4.634, 4.506], [-4.013, 4.634, 4.506], [-6.02, 1.158, 4.506], [0.0, 2.317, 5.325], [-6.02, -1.158, 5.325], [-8.027, 2.317, 5.325], [-2.007, 5.793, 5.325], [-4.013, 2.317, 5.325], [-8.036, 2.32, 7.788], [-4.014, 2.316, 7.792], [-2.012, 5.79, 7.792], [-6.021, -1.154, 7.794], [-10.043, -1.162, 7.796], [-8.036, 0.004, 8.596], [-6.025, 3.474, 8.594], [-10.045, 3.471, 8.617], [-4.013, 0.002, 8.611], [-2.013, 3.477, 8.62], [-8.036, 0.021, 11.04], [-6.03, 3.473, 11.039], [-10.061, 3.458, 11.072], [-4.0, 0.008, 11.062], [-2.028, 3.482, 11.076], [-8.052, -2.314, 12.015], [-4.056, 4.663, 12.066], [-2.006, 1.163, 12.091], [-5.979, 1.153, 12.076], [-0.034, 4.623, 12.125], [-7.959, 0.033, 14.016], [-3.867, 0.028, 14.232], [-6.146, 3.496, 14.096], [-9.931, 3.472, 14.177], [-2.238, 3.498, 14.144], [-7.916, 2.11, 16.062], [-4.627, 2.081, 16.154], [-1.714, 5.571, 16.082], [-7.878, -1.975, 16.133], [-4.727, 5.022, 16.21], [-1.634, 1.524, 16.145], [-3.217, 0.072, 18.178], [-6.37, 0.108, 17.497], [-9.762, 0.076, 17.271], [-2.928, 3.558, 18.001], [-6.324, 3.549, 18.387], [-9.806, 3.533, 17.876], [-1.265, 5.211, 19.821], [-4.365, 5.036, 20.175], [-8.201, -1.416, 19.445], [-1.263, 1.881, 19.79], [-4.36, 2.055, 20.164], [-8.201, 1.559, 19.458], [-2.746, 0.082, 21.74], [-6.236, 0.07, 21.246], [-9.637, 0.058, 21.619], [-2.798, 3.54, 22.349], [-6.188, 3.51, 22.136], [-9.338, 3.544, 21.442]]}, "structure_relaxed_in_r2scan": {"lattice_angstrom": [[0.0, 6.951, 0.0], [-10.033, -3.476, 0.0], [-4.516, -3.335, 39.587]], "species": ["Au", "Au", "Au", "Au", "Au", "Au", "Y", "Y", "Y", "Y", "Y", "Ge", "Ge", "Ge", "Ge", "Ge", "Ge", "Ge", "Ge", "Ge", "Ge", "Ge", "Ge", "Ge", "Ge", "Ge", "Ge", "Ge", "Ge", "Ge", "Ge", "Ge", "Ge", "Ge", "Ge", "Ge", "Ge", "Ge", "Ge", "Ge", "Ge", "Ge", "Ge", "Ge", "Ge", "Ge", "Ge", "Ge", "Ge", "Ge", "Ge", "Ge", "Ge", "Ge", "Ge", "Ge", "Ge", "Ge", "Ge", "Ge", "Ge", "Ge", "Ge", "Ge", "Ge", "Ge", "Ge", "Ge", "Ge", "Ge", "Ge", "Ge", "Ge", "Ge", "Ge", "Ge", "Ge", "Ge", "Ge", "Ge", "Ge", "Ge", "Ge", "Ge", "Ge", "Ge", "Ge", "Ge", "Ge", "Ge", "Ge", "Y", "Y", "Y", "Y", "Y", "Au", "Au", "Au", "Au", "Au", "Au", "Y", "Y", "Y", "Y", "Y", "Y", "Au", "Au", "Au", "Au", "Au", "Au", "Y", "Y", "Y", "Y", "Y", "Y"], "cartesian_positions_angstrom": [[-6.378, -1.516, -16.148], [-3.319, 1.941, -16.209], [-0.19, 1.997, -16.11], [-6.282, 1.348, -16.047], [-0.124, 4.834, -16.002], [-3.42, 4.848, -16.15], [-5.782, 3.451, -14.162], [-8.127, -0.006, -14.158], [-1.909, 3.471, -14.064], [-4.158, -0.049, -14.224], [-10.072, 3.444, -14.017], [-2.038, 5.819, -12.054], [-7.997, 2.335, -12.084], [-6.026, -1.157, -12.066], [-3.98, 2.305, -12.026], [0.021, 2.327, -11.977], [-6.005, 3.478, -11.06], [-4.026, -0.005, -11.053], [-7.998, 0.017, -11.046], [-2.001, 3.489, -11.019], [-10.02, 3.47, -11.019], [-6.016, 3.476, -8.608], [-4.016, 0.0, -8.602], [-8.02, 0.006, -8.597], [-10.029, 3.474, -8.581], [-2.006, 3.483, -8.58], [-2.009, 1.154, -7.789], [-8.018, -2.319, -7.79], [-6.015, 1.157, -7.786], [-4.015, 4.633, -7.786], [-10.026, 1.152, -7.782], [-8.027, -2.317, -5.325], [-4.013, 4.634, -5.325], [-6.02, 1.158, -5.325], [0.0, 4.634, -5.325], [-2.007, 1.158, -5.325], [-6.02, -1.158, -4.506], [-2.007, 5.793, -4.506], [-4.013, 2.317, -4.506], [-8.027, 2.317, -4.506], [0.0, 2.317, -4.506], [-6.02, -1.158, -2.048], [-2.007, 5.793, -2.048], [-4.013, 2.317, -2.048], [-8.027, 2.317, -2.048], [0.0, 2.317, -2.048], [-4.013, 0.0, -1.229], [0.0, 6.951, -1.229], [-2.007, 3.476, -1.229], [-6.02, 3.476, -1.229], [-8.027, 0.0, -1.229], [-4.013, 0.0, 1.229], [0.0, 6.951, 1.229], [-2.007, 3.476, 1.229], [-6.02, 3.476, 1.229], [-8.027, 0.0, 1.229], [-2.007, 1.158, 2.048], [-8.027, -2.317, 2.048], [0.0, 4.634, 2.048], [-4.013, 4.634, 2.048], [-6.02, 1.158, 2.048], [-2.007, 1.158, 4.506], [-8.027, -2.317, 4.506], [0.0, 4.634, 4.506], [-4.013, 4.634, 4.506], [-6.02, 1.158, 4.506], [0.0, 2.317, 5.325], [-6.02, -1.158, 5.325], [-8.027, 2.317, 5.325], [-2.007, 5.793, 5.325], [-4.013, 2.317, 5.325], [-8.034, 2.323, 7.783], [-4.012, 2.318, 7.787], [-2.012, 5.794, 7.788], [-6.019, -1.153, 7.79], [-10.043, -1.157, 7.792], [-8.032, 0.001, 8.584], [-6.021, 3.469, 8.582], [-10.04, 3.47, 8.6], [-4.011, -0.001, 8.605], [-2.011, 3.475, 8.611], [-8.041, 0.004, 11.024], [-6.027, 3.462, 11.022], [-10.062, 3.457, 11.05], [-4.002, 0.005, 11.057], [-2.022, 3.473, 11.065], [-8.049, -2.328, 11.982], [-4.048, 4.646, 12.03], [-2.002, 1.156, 12.07], [-5.991, 1.132, 12.057], [-0.03, 4.615, 12.09], [-7.987, 0.033, 14.024], [-3.871, 0.05, 14.23], [-6.12, 3.48, 14.068], [-9.935, 3.482, 14.167], [-2.248, 3.5, 14.167], [-7.904, 2.118, 16.01], [-4.614, 2.103, 16.157], [-1.752, 5.603, 16.055], [-7.841, -1.997, 16.116], [-4.716, 5.012, 16.216], [-1.656, 1.516, 16.155], [-3.232, 0.083, 18.213], [-6.39, 0.109, 17.486], [-9.757, 0.058, 17.26], [-2.908, 3.562, 18.018], [-6.315, 3.542, 18.403], [-9.794, 3.525, 17.83], [-1.259, 5.26, 19.811], [-4.333, 5.011, 20.192], [-8.219, -1.393, 19.406], [-1.258, 1.832, 19.785], [-4.32, 2.091, 20.186], [-8.231, 1.526, 19.413], [-2.754, 0.092, 21.766], [-6.236, 0.076, 21.197], [-9.644, 0.055, 21.578], [-2.792, 3.559, 22.336], [-6.16, 3.508, 22.113], [-9.318, 3.534, 21.386]]}}], "notes_on_the_results": {"notes": ["at electron barriers under 0.28 eV the Fermi level is inside r²SCAN's own conduction band, whose electrons may hold the barrier up", "at hole barriers under 0.02 eV the Fermi level is inside r²SCAN's own valence band, whose holes may hold the barrier up", "in 1 of its 4 cells the two crystals have mixed, so the interface isn't abrupt: the barrier there is that of the mixed layer found, and not of the contact's own crystal and face, and the interface energy includes the heat of that reaction, as far as this thin cell and short search let it go", "the search could add or remove atoms at the chemical potentials given, as if from a reservoir, and the interface energy includes what that gained; had the two crystals been their only source, with pure elements left over, the same cells would give 0.35 J/m², or less if those elements reacted in turn"]}, "run_times": ["structure search with the learned potential PET-MAD, 4 runs (88 to 166 atoms): 366 to 765 s each on 16 vCPUs (AMD EPYC).", "r²SCAN relaxation in our DFT code, 4 runs (88 to 166 atoms): 73 to 210 s each on 16 vCPUs (AMD EPYC, Intel Xeon).", "r²SCAN single point in our DFT code (128 atoms): 738 s on 60 vCPUs (Intel Xeon).", "r²SCAN single point in our DFT code (166 atoms): 146 s on 60 vCPUs (Intel Xeon).", "r²SCAN single point in our DFT code, 2 runs (88 to 120 atoms): 100 to 226 s each on 16 vCPUs (AMD EPYC)."]}